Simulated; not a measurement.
{"formula": "Ti2TaPd3", "space_group": "Cmmm", "property": "magnetic ground state among collinear orders", "method": {"name": "r²SCAN", "program": "dft", "known_error": "On metals with no moment on V to Ni or in an f shell in our tests, it told rightly whether a magnet has a net moment or is an antiferromagnet in 4 of 7, gave moments to 7 of 18 that have no magnetic order, and made weak magnets' moments several times too large. Its competing phases and elements may have used any of our builds. Put on one zero, their energies agreed within 0.13 meV per atom in nine of ten, but about one magnetic run in fifty ended in another state."}, "notes": ["The moments are spins alone, and a site's is that within a sphere whose radius is about 0.4 of its atom's shortest bond.", "The values with spin–orbit coupling rest on a further run, with no atom moved and the spins started along c. All the others leave it out.", "r²SCAN can give a metal moments that are too large, or that the real one lacks, and can choose the wrong order."], "caution": "Some of these results are doubtful; see the notes after them.", "structure": {"cell": {"a": 3.977, "b": 11.881, "c": 3.962}, "sites": [["Ti", "4i", 0, 0.3347, 0], ["Ta", "2a", 0, 0, 0], ["Pd", "2c", 0.5, 0, 0.5], ["Pd", "4j", 0, 0.1672, 0.5]], "relaxed_in": "r²SCAN", "starting_structure": "a calculated one from the Alexandria database"}, "values": {"magnetic_order": "antiferromagnetic", "kind_of_order_is_decided_in_this_method": true, "net_moment_μB_per_formula_unit": 0.0, "site_moments_μB": {"Ti": [0.54, -0.54]}, "with_spin_orbit": {"sizes_of_spin_moments_μB": {"Ti": 0.54}}, "without_it_on_the_same_k_points": {"sizes_of_spin_moments_μB": {"Ti": 0.54}}, "list_of_orders": [{"order": "the ground state's order (spins opposed in none of the Ti–Ti pairs at 2.82 Å, 1/3 at 3.94 Å and all at 3.96 Å)", "energy_meV_per_magnetic_atom": -17.1}, {"order": "spins opposed in all of the Ti–Ti pairs at 2.82 Å, 1/3 at 3.94 Å and none at 3.96 Å", "energy_meV_per_magnetic_atom": -12.4}, {"order": "parallel spins (0.1 μB on Ti)", "energy_meV_per_magnetic_atom": 0}, {"order": "no moments", "energy_meV_per_magnetic_atom": 2.6}]}, "ground_state": {"method": "r²SCAN", "program": "dft", "energy_above_hull_meV_per_atom": 85}, "notes_on_the_results": {"notes": ["By their coarse meshes of k-points, the list's energies can be several meV off.", "Spins are parallel out to 2.83 Å, and opposed in all of the Ti–Ti pairs at 3.93 Å and in all at 3.96 Å.", "This is the lowest state found from 13 collinear starts. The list's distances and energies, per Ti, are from rougher runs with fewer k-points, on the structure relaxed from parallel spins. With the two compared states relaxed and with the full k-points, this state lies 19.2 meV per Ti below parallel spins."]}}